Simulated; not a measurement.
{"formula": "ScMg2Ir", "space_group": "Cmcm", "property": "Mössbauer parameters", "of": {"nucleus": "193Ir"}, "method": {"name": "r²SCAN", "program": "dft", "known_error": "These runs use's own PAW data, which differ from the ground state's."}, "notes": ["Spin–orbit coupling is left out, which can move the gradients at and beside Ir. In our tests it moved some heavy elements' by next to nothing, and Bi's in Bi₂Se₃ by over half."], "values": {"sites": {"Ir": {"isomer_shift_mm_per_s": 1.97, "quadrupole_splitting_mm_per_s": 2.48, "Vzz_1e21_V_per_m2": 14.8, "asymmetry": 0.75, "Vzz_axis": "along b (towards a neighbouring Sc)"}}}, "structure": {"cell": {"a": 4.192, "b": 8.844, "c": 8.446}, "sites": [["Sc", "4c", 0, 0.0427, 0.25], ["Mg", "8f", 0, 0.3418, 0.065], ["Ir", "4c", 0, 0.7319, 0.25]], "relaxed_in": "r²SCAN", "starting_structure": "a calculated one from the Alexandria database"}, "ground_state": {"method": "r²SCAN", "program": "dft", "energy_above_hull_meV_per_atom": 68, "magnetic_order": "none"}, "notes_on_the_results": {"notes": ["The parameters are for atoms at rest. Velocities are for the γ ray of 73 keV. The splitting has the sign of eQVzz, for the ground level's tabulated quadrupole moment Q of +751 mb (Stone, IAEA, INDC(NDS)-0833, 2021).", "By Löwdin's projections in the DFT code, Ir's d orbitals hold 8.55 electrons, and dxy + dx²−y² − (dxz + dyz)/2 − dz² is +0.09, with z along the axis of Vzz. These counts move charge from anions to cations, so they compare only between sites with like neighbours, and to about 0.03 electron. A positive imbalance makes Vzz more positive, but uneven p orbitals, which aren't counted, often outweigh it.", "The isomer shift is against Ir metal, from the density at the nucleus by a straight line that is fitted to the measured shifts of 7 sites. So few sites make the known error itself unsure, and five of them are complex ions, which we calculated in salts of our own choice."]}, "run_times": {"this_property": ["r²SCAN single point with electric field gradients (8 atoms, 2,880 k-points): 72 s on 4 vCPUs (Intel Xeon).", "r²SCAN single point with electric field gradients on a coarser k-mesh as a check (8 atoms, 1,296 k-points): 25 s on 4 vCPUs (Intel Xeon).", "r²SCAN single point (8 atoms, 576 k-points): 29 s on 4 vCPUs (Intel Xeon).", "Together these used 8.4 vCPU-minutes."]}}